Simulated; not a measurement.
{"formula": "AgCuZnF6", "space_group": "C2/c", "property": "altermagnetism and spin splitting", "method": {"name": "r²SCAN+U (U = 3 eV on Cu)", "program": "dft", "known_error": "Its classing of a given order agreed with a second analysis for all 137 antiferromagnets in our tests, so it is as sure as the calculated order and structure."}, "notes": ["The remaining notes are on the crystal's structure and ground state.", "r²SCAN+U can choose the wrong magnetic order, or give one to a crystal that really has none.", "Where Cu is beyond divalent, the gap and the moments can be false: r²SCAN with a U gave both to LaCuO₃, whose films are paramagnetic metals (Wang et al., arXiv:2504.07369, 2025).", "With a U, an order of the d orbitals can distort a crystal far more than it really does."], "caution": "The crystal's structure or ground state is in some doubt; see the notes after the results.", "values": {"is_altermagnet": false, "largest_spin_moment_within_a_sphere_μB": 0.81, "best_other_order_less_best_altermagnet_meV_per_magnetic_atom": -8.6}, "structure": {"cell": {"a": 5.387, "b": 8.956, "c": 9.502, "beta": 93.56}, "sites": [["Ag", "4a", 0, 0, 0], ["Cu", "4e", 0, 0.3456, 0.25], ["Zn", "4e", 0, 0.6842, 0.25], ["F", "8f", 0.1505, 0.4927, 0.8618], ["F", "8f", 0.1647, 0.1571, 0.8751], ["F", "8f", 0.1877, 0.197, 0.3531]], "relaxed_in": "r²SCAN+U (U = 3 eV on Cu)", "starting_structure": "a calculated one from the Alexandria database"}, "ground_state": {"method": "r²SCAN+U", "program": "dft", "energy_above_hull_meV_per_atom": 29, "magnetic_order": "antiferromagnetic"}, "notes_on_the_results": {"notes": ["In the calculated order, spins are opposed in all of the Ag–Cu pairs at 3.74 Å and in half at 3.90 Å. The real crystal's pattern can be another.", "It isn't an altermagnet, since a translation takes one spin's atoms to the other's, which makes the two spins' bands the same at every k-point. Of the orders that were searched, the best altermagnet lies 8.6 meV per Ag or Cu atom higher. That compares the best order of each sort on the structure and k-points of the search's rougher runs, and so leaves out what each gains by relaxing.", "The remaining notes are on the crystal's structure and ground state.", "The crystal's relaxation began in space group P-31c with 18 atoms in the primitive cell, and didn't keep that symmetry.", "The crystal has moments on Ag, which has no U, and in our tests on such compounds the gap in r²SCAN+U was typically a third of HSE06's."]}}